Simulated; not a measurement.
{"formula": "Zr4PdSi", "space_group": "P4/mcc", "property": "Bader charges", "method": {"name": "r²SCAN, with Bader's analysis of the density", "program": "our DFT code", "known_error": "In our tests on over 100 crystals, our DFT code's and VASP's mean charges of an element differed by 0.01 e in the median, and by about 0.3 e at most, in perchlorates, where our DFT code's match a calculation with all the electrons."}, "notes": ["A Bader charge is not an oxidation state: in a salt it's usually smaller, and in an alloy it also counts how the atoms share the space.", "Our own script averages the atoms' charges, and gives any maximum of the density on a bond between two like atoms of a non-metal or metalloid to those atoms.", "Electrons between the atoms, as in an electride, count as an atom's unless the density has a maximum there."], "caution": "The crystal's structure or ground state is in some doubt; see the notes after the results.", "structure": {"cell": {"a": 6.666, "c": 5.357}, "sites": [["Zr", "8m", 0.1616, 0.3464, 0], ["Pd", "2a", 0, 0, 0.25], ["Si", "2c", 0.5, 0.5, 0.25]], "relaxed_in": "r²SCAN", "starting_structure": "a calculated one from the Alexandria database"}, "values": {"mean_charges_e": {"Zr": 0.82, "Pd": -1.56, "Si": -1.73}, "mean_basin_volumes_Å3": {"Zr": 18.7, "Pd": 22.4, "Si": 21.9}}, "ground_state": {"method": "r²SCAN", "program": "our DFT code", "energy_above_hull_meV_per_atom": 32, "magnetic_order": "antiferromagnetic"}, "notes_on_the_results": {"notes": ["The remaining notes are on the crystal's structure and ground state.", "DFT often gives a metal weak moments that the real one lacks, so this one's may not be real."]}, "run_times": {"this_property": ["Our DFT code, r²SCAN single point with Bader charges (24 atoms, 180 k-points, spin-polarised): 51 s on 16 vCPUs (AMD EPYC)."]}}